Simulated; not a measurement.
{"subject": "Segregation of Ga to the coincidence interface of Mo(110) with β-Si3N4(0001)", "series": ["Guests at the coincidence interface of Mo(110) with β-Si3N4(0001), in which the guest changes", "Ga at the interfaces of Mo (bcc), in which the other material or the faces that meet changes"], "method": "Plane-wave PAW r²SCAN, at a cutoff of 510 eV, with no spin–orbit coupling, zero-point energy or entropy. The periodic cell has 202 sites and one guest for every 1.05 nm² of the interface, 7.7 Å from its images. Its size is fixed, and its second interface, whose atoms are held, is 13.0 Å away across the Mo. The learned potential PET-MAD proposed forms at the interface from 45 starts. r²SCAN relaxed 7 of those forms, mostly the likeliest to be lowest. The perfect crystal, in a cell of 128 sites, was searched likewise. The starts had the guest both on sites and in holes, and an atom that it replaces goes to the perfect crystal. A guest beside a vacancy wasn't tried, and a large one may lie lower there. Nor was it tried on the sites of the Si3N4 or inside that, where it may lie lower. Relaxations ran to 0.015 eV/Å, looser than the program's default, on 3 k-points with a Gaussian smearing of 0.25 eV. Each energy is a single point on 24 k-points, at a smearing of 0.15 eV, with a search for lower electronic states, extrapolated to no smearing. In those the program solves a few k-points and interpolates to the rest, which isn't its default, and the search's trials take a coarser mesh. The other cells' meshes are about as dense. The other methods are such single points on r²SCAN's lowest structures, scaled to their own volume of Mo: PBEsol (480 eV, lengths × 0.9932) and RPBE (480 eV, lengths × 1.008). Neighbours are an element's atoms up to 1.25 times as far as its nearest. A segregation energy is a form's energy less that of the guest's lowest form in the perfect crystal, so a negative one means that the interface binds it. Whether the guest would dissolve or precipitate isn't tested.", "known_errors": "In our tests on 6 cases at interfaces, twice the area moved the lowest segregation energy by 0.04 eV on average (8% of the mean size, and at most 0.11 eV), and the change in the work of separation by 0.07 eV on average (8% of the mean size, and at most 0.18 eV). Harder searches on other potentials found a form over 0.05 eV lower, in the bulk or at the interface, in none of 20 random cases, and on the faces in 4 of 20. None of those tests had a compound wire or SiO2. ", "lab_check": "Too few measurements could be compared to pass or fail our segregation energies at interfaces. Against the only one, a loosely measured enthalpy at Al's interface with Al₂O₃, r²SCAN bound the guest too weakly, by 57% of the measured size.", "clean_interface": {"method": "r²SCAN", "surface_cells_of_wire_and_partner": [15, 2], "angle_between_their_shortest_lattice_vectors_deg": 19.5, "wire_strain_percent": 0, "partner_principal_strains_percent": [3.6, 1.5], "wire_thickness_A": 13.0, "partner_thickness_A": 12.1, "wire_atoms_in_a_full_layer": 15, "wire_atoms_added_at_the_interface": 0, "wires_outer_layers": [{"atoms": 15, "spacing_from_the_partners_first_layer_A": 1.93}], "pairs_across_the_interface": {"Mo-N": {"shortest_A": 2.11, "within_2.7_A": {"pairs_per_nm2": 15.2, "mean_A": 2.3}}, "Mo-Si": {"shortest_A": 2.39, "within_3.18_A": {"pairs_per_nm2": 18.0, "mean_A": 2.68}}}, "work_of_separation_J_m2": 3.3, "parted_face": "The faces keep the interface's own arrangement or number of atoms, so they aren't both perfect.", "work_of_adhesion_against_a_perfect_face_J_m2": 3.16, "work_of_parting_one_layer_within_the_wire_J_m2": 5.85, "found_by": "learned potentials' searches over translations and the number of the wire's atoms, with the lowest forms relaxed in r²SCAN. The orientation and termination were chosen, and the interface was kept sharp."}, "in_the_perfect_crystal": [{"form": "in place of Mo", "r²SCAN": {"site_without_the_guest": {"neighbours": "14 Mo at a mean 2.91 Å", "Voronoi_volume_A3": 15.6}, "guest_to_neighbours_A": {"Mo": [2.76, 2.76, 2.76, 2.76, 2.76, 2.76, 2.76, 2.76, 3.11, 3.11, 3.11, 3.11, 3.11, 3.11]}, "guest_Voronoi_volume_A3": 15.9, "largest_move_of_the_host_A": 0.04, "guest_Bader_charge_e": -0.21}}], "at_the_interface": [{"form": "in place of Mo, 0.9 Å from the plane (the roomiest site)", "such_places_per_nm2": 0.95, "r²SCAN": {"site_without_the_guest": {"neighbours": "9 Mo at a mean 2.86 Å, 1 N at a mean 2.64 Å and 4 Si at a mean 3.57 Å", "Voronoi_volume_A3": 16.9}, "guest_to_neighbours_A": {"Mo": [2.62, 2.69, 2.72, 2.72, 2.74, 2.8, 3.02, 3.08, 3.13, 3.16], "N": [3.07, 3.46, 3.56], "Si": [3.35, 3.8, 3.89, 4.07, 4.16]}, "guest_Voronoi_volume_A3": 17.8, "largest_move_of_the_host_A": 0.28, "guest_Bader_charge_e": -0.13, "segregation_energy_eV": -0.65}}, {"form": "in place of Mo, 1.2 Å from the plane", "such_places_per_nm2": 0.95, "r²SCAN": {"site_without_the_guest": {"neighbours": "1 Si at a mean 2.48 Å, 9 Mo at a mean 2.79 Å and 5 N at a mean 3.40 Å", "Voronoi_volume_A3": 15.3}, "guest_to_neighbours_A": {"Si": [2.44], "Mo": [2.63, 2.65, 2.68, 2.76, 2.78, 2.79, 2.96, 3.03, 3.06, 3.24], "N": [3.09, 3.21, 3.38, 3.45, 3.53]}, "guest_Voronoi_volume_A3": 15.8, "largest_move_of_the_host_A": 0.14, "guest_Bader_charge_e": -0.32, "segregation_energy_eV": -0.55}}, {"form": "in place of Mo, 1.1 Å from the plane", "such_places_per_nm2": 0.95, "r²SCAN": {"site_without_the_guest": {"neighbours": "1 Si at a mean 2.39 Å, 1 N at a mean 2.48 Å and 10 Mo at a mean 2.86 Å", "Voronoi_volume_A3": 15.3}, "guest_to_neighbours_A": {"Si": [2.43], "Mo": [2.57, 2.65, 2.69, 2.75, 2.77, 2.86, 2.87, 2.98, 3.03], "N": [2.84]}, "guest_Voronoi_volume_A3": 15.8, "largest_move_of_the_host_A": 0.23, "guest_Bader_charge_e": -0.23, "segregation_energy_eV": -0.48}}, {"form": "in place of Mo, 0.9 Å from the plane", "such_places_per_nm2": 0.95, "r²SCAN": {"site_without_the_guest": {"neighbours": "1 N at a mean 2.41 Å, 10 Mo at a mean 2.90 Å and 1 Si at a mean 2.70 Å", "Voronoi_volume_A3": 15.9}, "guest_to_neighbours_A": {"Mo": [2.65, 2.71, 2.74, 2.75, 2.76, 2.78, 2.96, 2.97, 3.09, 3.21], "Si": [2.83], "N": [2.92, 3.36, 3.49]}, "guest_Voronoi_volume_A3": 16.7, "largest_move_of_the_host_A": 0.33, "guest_Bader_charge_e": -0.12, "segregation_energy_eV": -0.21}}, {"form": "in place of Mo, 3.2 Å from the plane", "such_places_per_nm2": 0.95, "r²SCAN": {"site_without_the_guest": {"neighbours": "14 Mo at a mean 2.89 Å", "Voronoi_volume_A3": 15.5}, "guest_to_neighbours_A": {"Mo": [2.71, 2.71, 2.72, 2.74, 2.76, 2.78, 2.82, 2.82, 2.94, 3.03, 3.07, 3.09, 3.09, 3.11]}, "guest_Voronoi_volume_A3": 15.6, "largest_move_of_the_host_A": 0.07, "guest_Bader_charge_e": -0.22, "segregation_energy_eV": -0.05}}, {"form": "in place of Mo, 3.2 Å from the plane", "such_places_per_nm2": 0.95, "r²SCAN": {"site_without_the_guest": {"neighbours": "14 Mo at a mean 2.90 Å", "Voronoi_volume_A3": 15.6}, "guest_to_neighbours_A": {"Mo": [2.72, 2.74, 2.75, 2.77, 2.77, 2.77, 2.78, 2.82, 2.96, 3.04, 3.07, 3.11, 3.11, 3.15]}, "guest_Voronoi_volume_A3": 15.8, "largest_move_of_the_host_A": 0.12, "guest_Bader_charge_e": -0.22, "segregation_energy_eV": -0.03}}, {"form": "in place of Mo, 0.8 Å from the plane (the tightest site)", "such_places_per_nm2": 0.95, "r²SCAN": {"site_without_the_guest": {"neighbours": "2 N at a mean 2.15 Å, 2 Si at a mean 2.77 Å and 9 Mo at a mean 2.90 Å", "Voronoi_volume_A3": 13.9}, "guest_off_that_site_A": 0.36, "guest_to_neighbours_A": {"N": [2.09], "Si": [2.61, 3.16], "Mo": [2.66, 2.66, 2.7, 2.74, 2.8, 2.81, 3.03, 3.04, 3.04]}, "guest_Voronoi_volume_A3": 14.5, "largest_move_of_the_host_A": 0.54, "guest_Bader_charge_e": 0.21, "segregation_energy_eV": 0.67}}], "lowest_form": {"segregation_energy_eV": {"r²SCAN": -0.65, "PBEsol": -0.55, "RPBE": -0.68}, "agreement": "The methods agree on the sign. In r²SCAN, PBEsol and RPBE the interface binds the guest. They span 0.13 eV, or 19% of the largest."}, "cohesion": {"method": "The cell is parted between its two materials by 13 Å of vacuum, with a dipole correction, and relaxed. The change in the work of separation is the guest's energy on the faces less that in its lowest form at the interface (Rice and Wang's measure), so a positive one strengthens it and a negative one embrittles it. This is ideal brittle parting, with no plasticity, and it matters only as far as the guest gathers there. r²SCAN relaxed 3 of the potential's forms on the faces. The two materials stay joined at the cell's second interface.", "lab_check": "This sort missed its lab check, of the sign of a guest's effect on adhesion. With the guest in the lowest form that counted on either face, r²SCAN (in some cases r²SCAN+rVV10) had the right sign in 12 of 13 cases where it lowers a measured adhesion, and in 6 of 11 where it raises one (3 of 11 before we found values on oxides' faces unsound, and stopped counting them). With the guest kept on the wire's face those were 9 of 13 and 9 of 11. Most of the measurements are loose, and a bare face can be far more reactive than a real one.", "doubts": ["Some of these results are doubtful; see the notes after them."], "with_the_guest_on_the_face_of_the_wire": {"form": "in place of Mo, 0.2 Å beyond the outermost plane of the face of Mo", "r²SCAN": {"site_without_the_guest": {"neighbours": "10 Mo at a mean 2.87 Å"}, "guest_to_neighbours_A": {"Mo": [2.77, 2.78, 2.78, 2.78, 2.85, 2.86, 3.09, 3.09, 3.19, 3.2]}, "largest_move_of_the_host_A": 0.45, "guest_Bader_charge_e": -0.3, "change_in_work_function_eV": -0.01, "segregation_energy_eV": -1.36}, "change_in_work_of_separation_eV_per_guest": {"r²SCAN": -0.7, "PBEsol": -0.85, "RPBE": -0.65}}, "with_the_guest_on_the_face_of_the_other_material": {"form": "added, in the outermost plane of the face of Si3N4", "r²SCAN": {"guest_to_neighbours_A": {"N": [1.92, 2.0, 2.31], "Si": [2.37, 2.79]}, "largest_move_of_the_host_A": 0.55, "guest_Bader_charge_e": 1.23, "change_in_work_function_eV": -0.67}}, "notes_on_the_results": {"doubts": ["In r²SCAN, on the faces, the final single point has forces of up to 0.53 eV/Å, so the form may lie somewhat lower.", "So its faces are metastable, and the value of a guest that disturbs them is unsure by up to about 0.9 eV.", "The bare Si3N4 is rough and soft. "]}}, "structure": {"about": "The lowest form at the interface, relaxed in r²SCAN, in Å, from the guest outwards. The interface is normal to z.", "cell": [[0.0, 7.718, 0.0], [-13.643, 0.0, 0.0], [-1.589, -1.195, 25.086]], "atoms": "Ga 0.00 0.00 0.00; Mo -2.62 0.03 0.00; Mo -0.93 -1.32 -2.15; Mo 0.91 1.31 -2.20; Mo 2.71 -0.10 0.18; Mo -0.94 2.57 -0.05; Mo 0.87 -2.66 0.12; Mo 1.77 -1.25 -2.10; N 2.19 0.01 2.15; Mo -1.82 1.28 -2.13; Mo -1.81 -2.55 0.11; Mo 1.81 2.59 -0.02; Si 0.15 2.60 2.11; N -2.57 0.09 2.32; N -0.24 -1.02 3.40; Si -1.34 0.32 3.54; Si 1.52 -0.83 3.48; N -0.44 -3.42 1.94; N -0.37 1.78 3.54; N 1.91 2.75 2.22; Si 3.13 1.45 2.16; Si -3.21 -1.56 2.13; Mo -0.02 0.02 -4.36; Mo 3.62 1.30 -2.10; Mo -3.68 -1.25 -2.08; Mo 3.63 -2.52 0.05; Si -0.93 -2.64 3.43; Mo -0.03 3.89 -2.15; Mo -3.61 2.62 0.07; Si -3.89 1.19 2.01; Si 2.55 -3.33 2.15; N 2.16 -2.45 3.58; N -2.67 -2.42 3.53; Mo 0.91 -2.55 -4.35; Mo 2.72 0.02 -4.35; Mo -2.76 0.03 -4.33; Mo 4.51 -1.24 -2.14; Mo -0.94 2.61 -4.36; Mo 2.72 3.89 -2.11; Mo -4.60 1.34 -2.04; Mo -2.79 3.93 -2.11; Mo 4.55 2.70 0.18; N 2.00 -0.01 4.95; Mo -1.85 -2.54 -4.34; Mo 1.81 2.60 -4.34; Mo 5.37 0.12 0.20; Mo -4.67 -2.66 0.28; N -4.92 -1.28 1.91; Mo -5.43 0.08 0.21; N -2.33 0.39 4.98; Si 0.23 2.62 4.96; N 4.12 1.41 3.58; N 4.29 -3.59 2.00; N -4.58 1.52 3.54; Si 3.07 1.39 4.98; N 2.00 2.79 4.96; N -0.49 -3.50 4.90; Mo 3.63 -2.53 -4.33; Mo -3.65 2.61 -4.31; N -4.90 3.47 1.68; Si -4.09 0.58 4.92; N -0.30 -1.03 6.35; Si -1.34 0.39 6.40; Si 2.71 -3.31 4.98; Si 1.47 -0.85 6.38; Si -3.77 -2.45 4.88; N -0.28 1.80 6.41; N 6.42 0.27 2.04; Mo 0.89 1.32 -6.56; Mo -0.93 -1.27 -6.57; Mo 6.32 1.31 -2.01; Mo 4.54 2.61 -4.30; Mo 6.30 -2.50 -0.07; Mo -4.57 -2.53 -4.32; Mo -6.39 -1.24 -2.06; Si 5.86 1.19 3.42; N -4.82 -1.03 4.83; Si -1.02 -2.64 6.32; Mo 1.81 -1.27 -6.57; Mo -6.38 2.72 0.33; Mo -1.83 1.32 -6.57; Mo 5.46 0.04 -4.30; Mo -5.47 0.05 -4.29; Mo 5.43 3.84 -2.13; Mo -5.49 3.87 -2.08; Si -5.38 3.06 3.35; Si -6.67 -1.40 2.05; N 2.23 -2.44 6.41; Si 5.39 -3.52 3.39; N -2.79 -2.50 6.33; N 4.47 -3.48 4.90; Mo 3.63 1.33 -6.53; Mo -3.65 -1.23 -6.55; Mo -0.01 3.88 -6.56; N 6.47 -2.14 3.53; N 4.05 1.37 6.41; N 6.51 2.83 3.25; N -4.87 -3.83 4.83; N -4.60 1.42 6.36; N 6.33 0.37 4.90; N 1.99 -0.01 7.81; Mo 4.55 -1.26 -6.54; Mo -4.56 1.33 -6.55; Mo 6.36 -2.53 -4.32; Mo 2.72 3.90 -6.58; Mo -2.75 3.90 -6.57; Mo -6.37 2.61 -4.31; N -2.35 0.43 7.83; Si 0.25 2.65 7.84; Si -6.59 -1.24 4.91; N -0.52 -3.48 7.77; Si 3.05 1.40 7.85; N 2.01 2.82 7.87; Si 5.82 1.21 6.34; Mo -0.01 -0.02 -8.77; Si -5.35 3.02 6.29; Si -4.12 0.57 7.82; Si 2.73 -3.28 7.85; Si -3.78 -2.47 7.77; Si 5.48 -3.48 6.32; Mo 2.76 0.00 -8.71; Mo 6.35 1.33 -6.53; Mo -6.36 -1.24 -6.54; N -4.83 -1.05 7.79; Mo -0.91 2.59 -8.81; Mo -2.74 0.05 -8.85; Mo 0.92 -2.57 -8.88; Mo -1.83 -2.54 -8.75; N -0.30 -0.99 9.27; Mo 1.82 2.62 -8.77; Si -1.35 0.43 9.26; Mo -5.46 3.90 -6.54; Mo 5.46 3.91 -6.56; Si 1.48 -0.83 9.26; N -0.28 1.84 9.29; Si -1.02 -2.60 9.18; N 4.49 -3.45 7.78; N -7.10 -2.07 6.35; N 2.22 -2.44 9.28; Mo -3.65 2.61 -8.78; N -7.11 2.82 6.28; Mo 3.66 -2.53 -8.85; N -2.79 -2.47 9.19; N -4.84 -3.88 7.75; N 6.30 0.35 7.78; Mo -4.55 -2.48 -8.80; Mo 4.57 2.68 -8.73; N 4.05 1.39 9.29; Si -6.59 -1.24 7.80; Mo 5.48 0.04 -8.73; Mo -5.46 0.09 -8.77; N -4.63 1.39 9.28; N 2.02 0.04 10.65; Mo 0.85 1.13 -10.78; N -2.38 0.48 10.67; Si 5.80 1.19 9.22; Si -5.36 2.99 9.19; Si 0.23 2.70 10.74; Mo 6.37 -2.49 -8.78; N -0.45 -3.42 10.58; Mo -1.06 -1.35 -11.05; Mo -1.82 1.40 -11.03; Si 5.48 -3.49 9.21; Mo 1.93 -1.23 -11.05; Si 3.09 1.42 10.78; Mo 3.65 1.34 -10.72; N 2.00 2.82 10.88; Si -4.15 0.55 10.77; Si 2.68 -3.27 10.76; Si -3.75 -2.46 10.66; Mo 7.26 2.63 -8.77; Mo 0.03 3.92 -11.03; Mo -3.72 -1.27 -11.06; N -7.08 -2.11 9.24; N -4.83 -1.07 10.76; Mo -2.66 3.86 -10.91; N -7.12 2.80 9.23; Mo -4.53 1.44 -11.05; N 4.44 -3.46 10.64; Mo 2.66 3.67 -11.15; Mo 4.65 -1.27 -11.09; N -0.26 -0.89 12.14; Si -1.41 0.57 12.09; Si 1.54 -0.71 12.14; N -4.79 -3.89 10.61; Si -0.97 -2.55 11.97; N -0.41 2.01 12.18; N -2.67 -2.40 11.98; N 2.08 -2.38 12.13; Si -6.58 -1.31 10.73; Mo 6.33 1.41 -10.96; Mo -5.52 3.97 -10.85; N -7.33 0.28 10.61; Mo 5.40 3.88 -11.07; N 4.17 1.42 12.17; Mo 7.28 -1.02 -10.98; N -4.67 1.32 12.29; Si 5.90 1.13 12.06; Si -5.35 3.05 12.06; Si 5.46 -3.58 12.04; N -7.01 -2.26 12.12; N -7.08 2.76 11.98"}, "run_times": ["relaxations with the learned potential PET-MAD, which propose the guest's sites, 3 runs (128 to 202 atoms): 129 to 477 s each on 16 vCPUs (AMD EPYC).", "r²SCAN relaxation, 14 runs (128 to 202 atoms): 151 to 1,134 s each on 8 vCPUs (AMD EPYC, AMD EPYC 9755, Intel Xeon).", "r²SCAN single point, with a search for lower electronic states, in the DFT code, 2 runs (128 to 202 atoms): 35 to 65 s each on one H200.", "r²SCAN single point, with a search for lower electronic states, in the DFT code, 8 runs (128 to 202 atoms): 750 to 1,078 s each on 16 vCPUs (AMD EPYC, AMD EPYC 9755).", "PBEsol stresses of the perfect crystal, for its lattice, in the DFT code (1 atoms): 5 s on 16 vCPUs (AMD EPYC).", "PBEsol single point, with a search for lower electronic states, in the DFT code, 3 runs (128 to 202 atoms): 269 to 400 s each on 16 vCPUs (AMD EPYC, Intel Xeon).", "RPBE stresses of the perfect crystal, for its lattice, in the DFT code (1 atoms): 4 s on 16 vCPUs (AMD EPYC).", "RPBE single point, with a search for lower electronic states, in the DFT code, 3 runs (128 to 202 atoms): 164 to 646 s each on 16 vCPUs (AMD EPYC, Intel Xeon).", "r²SCAN single point, with a search for lower electronic states, in the DFT code, 3 runs (202 to 203 atoms): 48 to 103 s each on one H100.", "PBEsol single point, with a search for lower electronic states, in the DFT code, 4 runs (202 to 203 atoms): 24 to 39 s each on one H100.", "RPBE single point, with a search for lower electronic states, in the DFT code, 2 runs (202 atoms): 27 to 33 s each on one H200.", "r²SCAN relaxation (202 atoms): 18 s on one H200.", "r²SCAN relaxation, 5 runs (202 to 203 atoms): 27 to 29 s each on one H100.", "RPBE single point, with a search for lower electronic states, in the DFT code, 2 runs (202 to 203 atoms): 33 to 37 s each on one H100."]}